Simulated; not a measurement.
{"formula": "MoC", "space_group": "P6_3/mmc", "property": "relaxed structure and ground state", "method": {"name": "PBE", "program": "dft", "in_general": "The crystal is relaxed with density functional theory in a plane-wave PAW code, using PBE, a GGA functional, with spin. DFT starts from a learned potential's guess (PET-MAD or PET-OMat) where that lies near the starting structure, and from the starting structure too where the guess goes far. A few collinear magnetic orders are tried wherever a moment survives, and the relaxation keeps the starting symmetry unless such an order lowers it. All this is at 0 K, for perfectly ordered crystals, without zero-point energy, spin–orbit coupling, a Hubbard U or long-range dispersion forces."}, "values": {"volume_Å3_per_atom": 10.5, "density_g_per_cm3": 8.54, "formation_energy_eV_per_atom": 0.085, "band_gap_eV": 0.0, "magnetic_order": "none"}, "structure": {"cell": {"a": 3.01, "c": 10.709}, "sites": [["Mo", "4f", "1/3", "2/3", 0.6199], ["C", "2a", 0, 0, 0], ["C", "2c", "1/3", "2/3", 0.25]], "relaxed_in": "PBE", "starting_structure": "a calculated one from the Materials Project", "before_relaxation": {"space_group": "P6_3/mmc", "cell": {"a": 2.993, "c": 10.93}, "sites": [["Mo", "4f", "1/3", "2/3", 0.6212], ["C", "2a", 0, 0, 0], ["C", "2c", "1/3", "2/3", 0.25]]}}, "notes_on_the_results": {"notes": ["Relaxed MoC: space group P6_3/mmc, 8 atoms in the primitive cell, 10.50 Å³ per atom, 8.54 g/cm³", "Neighbours: Mo has 6 C (3 at 2.16 and 3 at 2.23 Å) and 10 Mo (1 at 2.79, 6 at 3.01 and 3 at 3.10 Å) [MoC₆ octahedron, angles 85 to 93°]. C1 has 6 Mo at 2.16 Å. C2 has 6 Mo at 2.23 Å.", "DFT ends in this structure both from the starting structure and from a learned potential's guess.", "Formation energy: 0.085 eV per atom, from bcc Mo (space group Im-3m) and graphite (space group P6_3/mmc).", "Magnetism: no moments. No lower state came from starting with parallel spins.", "Band gap (PBE): none, so it is a metal. The density of states at the Fermi level, averaged over about 0.1 eV, is 0.68 per eV per atom."]}, "run_times": {"this_calculation": ["The learned potential PET-MAD, first guess at the structure, which DFT may not use (8 atoms): 12 s on 4 vCPUs (AMD EPYC).", "PBE single point, 6 runs (8 atoms): from 3 s (192 k-points, spin-polarised) to 4 s (576 k-points, spin-polarised, light settings) on 4 vCPUs (AMD EPYC), summing to 21 s.", "PBE relaxation, 4 runs (8 atoms): from 4 s (576 k-points, 2 steps) to 7 s (1,280 k-points, 6 steps) on 4 vCPUs (AMD EPYC), summing to 21 s.", "PBE single point with band energies (8 atoms, 676 k-points, bands at 216 k-points): 7 s on 4 vCPUs (AMD EPYC).", "Together these used 4.1 vCPU-minutes."]}}